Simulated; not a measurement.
{"material": "amorphous Al₆₆Mg₃₄ oxide", "family": "amorphous high-κ oxides", "design": {"base": "Al", "second": "Mg", "second_percent": 34, "third": null, "third_percent": 0, "fourth": null, "fourth_percent": 0, "nitrogen": 0}, "nominal_atomic_percent": {"Al": 28.33, "Mg": 14.59, "O": 57.08}, "method": "One cell of this glass, which learned potentials quenched from the melt and DFT then relaxed. One cell's values scatter about the glass's. Springs kept the hot anions from pairing. So fast a quench leaves more disorder than a real glass has, and the composition may really crystallise or unmix. VASP then calculated the cells in r²SCAN+rVV10 at one k-point, without spin. A cell counts as relaxed if no force is over 0.15 eV/Å. A learned potential proposes how the ions follow a strain or a field, and directions in which it slides are pinned. That can leave one cell's modulus a fifth too high. The moduli are Voigt's averages, an upper bound. Neighbours are counted within 1.32 times the cation's usual distance to its three nearest anions, and their means are over the cations. The mean bond length averages each kind of bond's median. The formation energy is from the elements' crystals and molecules, whose runs had their own cutoff and k-meshes, with no correction. The electrons' responses are plain r²SCAN's. The spectrum is of independent electrons on a finer mesh, with the empty bands raised by HSE06's shift. Tauc's line is fitted where α is 30,000 to 200,000 per cm, and no gap is given where it ends well below the cells' lowest transitions. The index is at 633 nm, from ε∞ in a finite field, with that spectrum's dispersion.", "check_against_measurements": {"summary": "Against measurements on dense films and bulk glasses of oxides and oxynitrides, this method's mean error, and its root-mean-square error in a change, were: density 1% low and 5% (45 cases); Young's modulus 18% low and 21% (29 cases); index 1% high and 3% (34 cases); dielectric constant κ 3% low and 37% (76 cases); Tauc gap 13% low and 23% (31 cases, and 1 with no value). Over amorphous materials of all sorts, they were 1% high and 2% for 50 bond lengths, and 1% high and 13% for 53 coordination numbers. No formation energy or thermal conductivity was compared.", "properties": {"density": {"bar": "met", "least_change_taken_as_resolved": "12%"}, "Young's modulus": {"bar": "missed, with an error in a change of 21% (23% among films), against a bar of 11% and 64% for predicting no change", "least_change_taken_as_resolved": "26%"}, "refractive index": {"bar": "missed, with an error in a change of 4.1% among films, against a bar of 3.5% and 19% for predicting no change", "least_change_taken_as_resolved": "7%"}, "dielectric constant κ": {"bar": "missed, with an error in a change of 37% (45% among films), against a bar of 15% and 90% for predicting no change", "least_change_taken_as_resolved": "57%"}, "Tauc gap": {"bar": "missed, with an error in a change of 23%, against a bar of 9% and 39% for predicting no change", "least_change_taken_as_resolved": "26%"}, "mean bond length": {"bar": "missed, with an error in a change of 2.7% among films, against a bar of 2% and 22% for predicting no change", "least_change_taken_as_resolved": "4%"}, "mean coordination number": {"bar": "missed, with an error in a change of 13% (15% among films), against a bar of 10% and 69% for predicting no change", "least_change_taken_as_resolved": "17%"}}}, "atoms_in_the_cell": {"Al": 28, "Mg": 14, "O": 56}, "density_g_per_cm3": 2.924, "youngs_modulus_gpa": 133.819, "mean_coordination": 4.5, "mean_bond_length_angstrom": 1.875, "formation_energy_ev_per_atom": -3.131, "static_dielectric_constant": 8.048, "refractive_index": 1.641, "tauc_gap_ev": 5.115, "bulk_modulus_gpa": 99.695, "shear_modulus_gpa": 52.425, "electronic_dielectric_constant": 2.65, "hse06_gap_between_levels_at_gamma_ev": 4.855, "failures": [], "structure_from_the_learned_potential": {"cubic_cell_side_angstrom": 10.431, "positions_angstrom": {"Al": [[4.329, 7.006, 0.507], [5.024, 9.141, 7.121], [3.786, 1.019, 5.159], [0.017, 8.02, 4.948], [5.38, 3.432, 10.423], [2.665, 7.666, 8.698], [6.24, 6.414, 9.312], [0.288, 1.378, 8.788], [6.915, 2.943, 5.412], [8.706, 9.43, 9.654], [2.262, 5.76, 4.464], [8.877, 1.13, 4.26], [2.692, 9.492, 0.814], [9.427, 3.772, 7.478], [0.84, 5.612, 7.299], [4.579, 7.511, 3.057], [0.163, 8.711, 7.794], [7.942, 7.669, 7.001], [7.882, 0.127, 1.802], [1.289, 0.38, 3.175], [6.96, 5.294, 6.275], [2.805, 2.319, 0.52], [4.826, 1.177, 1.953], [3.172, 4.713, 9.429], [0.97, 5.008, 1.265], [0.866, 0.431, 5.934], [7.864, 1.849, 9.718], [6.761, 5.502, 1.511]], "Mg": [[0.094, 2.049, 1.332], [9.299, 6.355, 9.809], [8.188, 3.378, 2.258], [2.287, 3.294, 6.672], [2.77, 8.348, 5.695], [5.219, 1.905, 7.811], [1.965, 3.191, 3.607], [6.061, 10.013, 4.48], [9.757, 5.674, 2.914], [5.484, 9.939, 10.051], [2.802, 0.32, 8.143], [10.289, 8.301, 1.799], [7.632, 7.231, 3.837], [7.871, 0.276, 7.01]], "O": [[10.023, 3.935, 1.703], [5.428, 7.901, 9.851], [7.808, 10.355, 3.558], [7.963, 6.559, 5.598], [0.372, 4.036, 6.436], [8.749, 9.246, 0.951], [10.138, 1.148, 3.08], [6.515, 1.394, 6.155], [10.137, 10.114, 8.842], [9.614, 7.557, 3.501], [2.468, 9.197, 9.542], [3.807, 2.935, 9.392], [1.259, 1.664, 10.162], [1.124, 6.696, 5.579], [3.724, 1.916, 6.622], [2.949, 6.505, 9.992], [7.903, 3.82, 6.676], [6.216, 0.301, 1.292], [5.872, 4.337, 5.344], [3.353, 7.111, 4.214], [3.821, 7.862, 7.38], [1.304, 9.621, 1.839], [0.057, 6.503, 0.956], [1.022, 7.238, 8.189], [1.263, 1.53, 7.374], [7.848, 5.528, 2.848], [0.956, 9.477, 4.515], [1.561, 9.516, 6.942], [9.789, 5.249, 8.346], [6.73, 3.82, 1.1], [2.027, 1.229, 4.689], [1.973, 1.892, 2.181], [3.704, 0.485, 0.714], [6.771, 9.016, 6.72], [8.775, 7.974, 8.685], [6.745, 6.366, 7.683], [7.981, 2.623, 4.048], [2.377, 4.906, 7.89], [5.994, 8.231, 3.686], [7.527, 0.166, 9.11], [9.51, 0.783, 5.866], [9.248, 2.37, 8.661], [4.258, 9.768, 5.606], [4.77, 10.421, 8.305], [2.193, 4.144, 0.424], [5.18, 6.252, 1.888], [4.752, 0.99, 3.68], [1.356, 5.246, 3.012], [9.513, 8.477, 6.383], [7.489, 6.221, 0.073], [6.398, 2.591, 9.231], [4.418, 2.776, 1.38], [3.744, 8.284, 1.619], [2.747, 4.205, 4.988], [8.547, 1.607, 0.923], [5.023, 5.167, 9.803]]}}, "structure_relaxed_by_dft": {"cubic_cell_side_angstrom": 10.419, "positions_angstrom": {"Al": [[4.319, 7.002, 0.507], [5.021, 9.124, 7.113], [3.793, 1.022, 5.153], [0.02, 8.018, 4.944], [5.37, 3.422, 10.4], [2.661, 7.653, 8.682], [6.23, 6.407, 9.303], [0.283, 1.37, 8.781], [6.898, 2.934, 5.395], [8.693, 9.407, 9.646], [2.264, 5.762, 4.466], [8.872, 1.133, 4.26], [2.682, 9.493, 0.803], [9.411, 3.76, 7.465], [0.832, 5.605, 7.293], [4.572, 7.515, 3.048], [0.168, 8.705, 7.783], [7.935, 7.649, 6.995], [7.872, 0.123, 1.801], [1.299, 0.383, 3.175], [6.939, 5.282, 6.265], [2.8, 2.321, 0.513], [4.821, 1.184, 1.945], [3.165, 4.708, 9.417], [0.973, 5.013, 1.269], [0.868, 0.437, 5.928], [7.855, 1.844, 9.712], [6.741, 5.489, 1.518]], "Mg": [[0.101, 2.047, 1.341], [9.28, 6.333, 9.809], [8.177, 3.377, 2.25], [2.286, 3.294, 6.661], [2.766, 8.352, 5.681], [5.222, 1.9, 7.789], [2.001, 3.194, 3.594], [6.057, 10.006, 4.476], [9.744, 5.656, 2.932], [5.477, 9.93, 10.037], [2.81, 0.343, 8.128], [10.281, 8.288, 1.8], [7.626, 7.227, 3.827], [7.861, 0.268, 7.003]], "O": [[10.015, 3.933, 1.71], [5.417, 7.897, 9.837], [7.807, 10.343, 3.554], [7.95, 6.545, 5.586], [0.365, 4.034, 6.417], [8.744, 9.235, 0.956], [10.141, 1.159, 3.091], [6.507, 1.374, 6.128], [10.124, 10.095, 8.837], [9.606, 7.55, 3.499], [2.466, 9.188, 9.522], [3.794, 2.93, 9.375], [1.252, 1.658, 10.156], [1.121, 6.691, 5.576], [3.713, 1.902, 6.628], [2.94, 6.499, 9.983], [7.887, 3.806, 6.662], [6.21, 0.304, 1.285], [5.846, 4.319, 5.343], [3.342, 7.12, 4.206], [3.812, 7.849, 7.362], [1.3, 9.617, 1.837], [0.06, 6.502, 0.952], [1.017, 7.23, 8.178], [1.258, 1.535, 7.37], [7.836, 5.515, 2.85], [0.965, 9.469, 4.512], [1.564, 9.51, 6.935], [9.771, 5.234, 8.341], [6.725, 3.809, 1.088], [2.034, 1.233, 4.689], [1.98, 1.891, 2.178], [3.705, 0.491, 0.701], [6.764, 8.997, 6.717], [8.762, 7.953, 8.678], [6.742, 6.35, 7.677], [7.969, 2.62, 4.037], [2.372, 4.904, 7.878], [5.992, 8.23, 3.678], [7.521, 0.161, 9.103], [9.499, 0.781, 5.866], [9.234, 2.364, 8.653], [4.257, 9.76, 5.6], [4.769, 10.407, 8.293], [2.184, 4.138, 0.42], [5.162, 6.245, 1.889], [4.749, 0.991, 3.671], [1.361, 5.245, 3.013], [9.502, 8.464, 6.379], [7.471, 6.213, 0.084], [6.385, 2.571, 9.215], [4.412, 2.781, 1.373], [3.735, 8.287, 1.615], [2.754, 4.205, 4.986], [8.543, 1.602, 0.929], [5.011, 5.159, 9.793]]}}, "run_times": ["melt and quench on the learned potential PET-MAD-S 1.6 (with VASP's single points, to correct its pressure), 6 runs (98 to 100 atoms): 5,500 to 12,747 s each on 4 vCPUs (AMD EPYC).", "r²SCAN+rVV10 relaxation in VASP, 6 runs (98 to 100 atoms): 167 to 537 s each on 16 vCPUs (AMD EPYC, Intel Xeon).", "r²SCAN response to a field in VASP, 4 runs (98 to 100 atoms): 718 to 1,243 s each on 16 vCPUs (AMD EPYC).", "r²SCAN+rVV10 force constants in VASP, 4 runs (98 to 100 atoms): 609 to 1,069 s each on 16 vCPUs (AMD EPYC).", "r²SCAN+rVV10 elastic constants in VASP, 6 runs (98 to 100 atoms): 534 to 1,106 s each on 16 vCPUs (AMD EPYC).", "HSE06 levels in VASP, 4 runs (98 to 100 atoms): 93 to 196 s each on 16 vCPUs (AMD EPYC, Intel Xeon).", "r²SCAN optical spectrum in VASP, 4 runs (98 to 100 atoms): 336 to 815 s each on 16 vCPUs (AMD EPYC, Intel Xeon)."]}